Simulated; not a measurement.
{"formula": "Rh2NbGa", "space_group": "I4/mmm", "property": "electric field gradients and quadrupole couplings", "method": {"name": "r²SCAN", "program": "dft", "known_error": "In our tests on 74 crystals, 83 quadrupole couplings of various elements lay typically 10% from the measured ones, and within 25% four times in five, though small ones can be far off."}, "notes": ["The gradients are for atoms at rest. Vzz is the tensor's principal value of largest size. A coupling is the size of eQVzz/h, for the isotope's tabulated quadrupole moment Q (Stone, IAEA, INDC(NDS)-0833, 2021)."], "caution": "Some of these results are doubtful; see the notes after them.", "values": {"sites": {"Rh": {"Vzz_1e21_V_per_m2": -2.02, "asymmetry": 0.0}, "Nb": {"Vzz_1e21_V_per_m2": -1.12, "asymmetry": 0.0, "isotope": "93Nb", "quadrupole_coupling_size_MHz": 8.69, "highest_NQR_line_MHz": 1.45}, "Ga": {"Vzz_1e21_V_per_m2": 2.34, "asymmetry": 0.0, "Vzz_axis": "along c", "isotope": "69Ga", "quadrupole_coupling_size_MHz": 9.69, "highest_NQR_line_MHz": 4.84}}}, "structure": {"cell": {"a": 4.003, "c": 7.343}, "sites": [["Rh", "4d", 0, 0.5, 0.25], ["Nb", "2a", 0, 0, 0], ["Ga", "2b", 0, 0, 0.5]], "relaxed_in": "r²SCAN", "starting_structure": "a calculated one from the Alexandria database"}, "ground_state": {"method": "r²SCAN", "program": "dft", "energy_above_hull_meV_per_atom": 0, "magnetic_order": "none"}, "notes_on_the_results": {"notes": ["By Löwdin's projections, Ga's p orbital along the axis of Vzz holds 0.81 electrons, and the two across it 0.84 each on average. These counts move charge from anions to cations, so they compare only between sites with like neighbours, and to about 0.03 electron. In our tests an imbalance of under 0.2 electron followed the gradient poorly.", "At Rh and Nb, a coarser mesh of k-points may change the gradient by up to a quarter, or by 0.04 × 10²¹ V/m² where it is small."]}, "run_times": {"this_property": ["r²SCAN single point with electric field gradients (4 atoms, 18,000 k-points): 16 s on 16 vCPUs (AMD EPYC).", "r²SCAN single point with electric field gradients (4 atoms, 6,400 k-points): 22 s on 4 vCPUs (AMD EPYC).", "r²SCAN single point (4 atoms, 3,456 k-points): 12 s on 4 vCPUs (AMD EPYC).", "Together these used 6.5 vCPU-minutes."]}}